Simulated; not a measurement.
{"formula": "HgF2", "space_group": "Fm-3m", "property": "refractive index and optical absorption", "method": {"name": "r²SCAN by independent particles, moved to HSE06's gap, without excitons, local fields, phonons or spin–orbit coupling", "program": "dft", "known_error": "In our tests on 54 crystals with direct gaps over 1.2 eV, it missed the refractive index measured below the gap by 3% on average, while Abbe numbers were about a quarter too high, and absorption near the edge was often only half the measured."}, "notes": ["If p, d or f levels of Hg form a band edge, spin–orbit coupling mixes them, which can brighten a weak or forbidden transition, though not one that parity forbids.", "The onsets share the error of HSE06's gap. In our tests on 150 semiconductors to which it gave 1 to 4 eV, HSE06 missed the measured gap by 0.3 eV on average, and was up to about 1 eV too narrow in ionic ones.", "The remaining notes are on the crystal's structure and ground state.", "The gap of a halide in r²SCAN is typically 25 to 35% too narrow, by our tests.", "With spin–orbit coupling a gap in r²SCAN is usually too narrow, so it needn't be nearer the real one than the gap without."], "caution": "Some of these results are doubtful; see the notes after them.", "structure": {"cell": {"a": 5.547}, "sites": [["Hg", "4a", 0, 0, 0], ["F", "8c", 0.25, 0.25, 0.25]], "relaxed_in": "r²SCAN", "starting_structure": "a measured one from the Crystallography Open Database"}, "values": {"refractive_index_at_long_wavelengths": 1.77, "electronic_permittivity": 3.13, "refractive_index_at_589_nm": 1.81, "abbe_number": 26, "onset_of_direct_absorption_at_1_per_μm_eV": 3.46, "onset_above_band_gap_eV": 0.56, "onset_of_direct_absorption_at_10_per_μm_eV": 4.53, "direct_absorption_at_589_nm_per_μm": 0, "efficiency_of_an_ideal_solar_cell_0.5_μm_thick_by_direct_absorption_percent": 2.1}, "ground_state": {"method": "r²SCAN", "program": "dft", "energy_above_hull_meV_per_atom": 0, "magnetic_order": "none"}, "notes_on_the_results": {"notes": ["Every transition is moved up by 1.40 eV, which makes the least direct gap 2.90 eV, as in HSE06. That is also its band gap.", "The transition across r²SCAN's least direct gap, at Γ, is forbidden or nearly so: its Kane energy 2|p|²/m is under 0.01 eV. The first transition at that point whose mean Kane energy is 1 eV or more lies 1.47 eV higher.", "Direct absorption that is under 1 per μm, but can still matter in a thick piece, begins at the least direct gap of 2.90 eV.", "Up to 10 eV, the mean ε₂, smoothed, has a peak of 2.9 at 9.0 eV.", "Sunlight (AM1.5G) offers 2.5 mA/cm² above the band gap of 2.90 eV, of which a film 500 nm thick on a mirror, with no reflection at its front, absorbs 0.9. With only the radiative loss of a perfect absorber with that gap, a film's efficiency would be 2.1%.", "Spin–orbit coupling, which is left out, narrows the least direct gap by 0.42 eV, and may move the onsets by as much. The Abbe number would be lower, with the edge so near to blue light. A solar cell's efficiency could be far from this one."]}, "run_times": {"this_property": ["HSE06 single point with band energies (3 atoms, 7×7×7 k-mesh, bands at 4 k-points): 11 s on 16 vCPUs (AMD EPYC).", "r²SCAN single point with independent-particle optics, 2 runs (3 atoms, 7×7×7 k-mesh): 3 s (1 k-point for the optics, 5 empty bands) and 5 s (10 empty bands) on 4 vCPUs (AMD EPYC).", "Together these used 3.5 vCPU-minutes."]}}